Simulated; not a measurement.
{"formula": "RuIrB2", "space_group": "P-6m2", "property": "relaxed structure and formation energy", "method": {"name": "r²SCAN", "program": "our DFT code", "known_error": "On alloys and other crystals with few anions or none in our tests, it missed measured formation enthalpies by 0.05 eV per atom and volumes by 1.5% on average. Its competing phases and elements may have used any of our builds. Put on one zero, their energies agreed within 0.13 meV per atom in nine of ten, but about one magnetic run in fifty ended in another state."}, "notes": ["A learned potential took the relaxation's first steps, and DFT finished it. No distortion of lower symmetry was looked for, except any that an order of spins or orbitals brings, so the crystal may be unstable against one.", "The values with spin–orbit coupling rest on a further run, with no atom moved. All the others leave it out. In our tests on six compounds, our DFT code and VASP differed by 0.01 eV per atom on average in the coupling's effect on the formation energy.", "The hull is built from a list of measured and predicted phases of these elements, in the same method. Most of those were relaxed by a learned potential and then loosely by DFT, which in a few left the potential's cell as it was.", "In our tests the cohesive energies of 22 transition metals missed by 0.4 eV per atom on average, and a compound carries its elements' errors in proportion.", "The states at the Fermi level are averaged over about 0.1 eV.", "The formation energy is relative to hcp Ru, fcc Ir and α-rhombohedral B.", "Our list of phases has no other structure of this formula, so none was compared."], "values": {"formation_energy_eV_per_atom": -0.302, "energy_above_hull_meV_per_atom": 21, "cohesive_energy_eV_per_atom": 6.75, "band_gap_eV": 0.0, "states_at_fermi_level_per_eV_per_atom": 0.3, "unenhanced_sommerfeld_coefficient_mJ_per_K2_per_mol_of_atoms": 0.72, "density_g_per_cm3": 12.62, "volume_Å3_per_atom": 10.36, "magnetic_order": "none", "formation_energy_with_spin_orbit_eV_per_atom": -0.292, "band_gap_with_spin_orbit_eV": 0.0, "states_at_fermi_level_with_spin_orbit_per_eV_per_atom": 0.31, "dimensions_of_bonding": 3, "is_polar": false, "nearest_neighbours_Å": {"Ru–B": 2.18, "Ir–B": 2.2}, "neighbours": {"Ru": "6 B at 2.18 Å, 2 Ir at 2.78 Å and 6 Ru at 2.93 Å [RuB₆ trigonal prism]", "Ir": "6 B at 2.20 Å, 2 Ru at 2.78 Å and 6 Ir at 2.93 Å [IrB₆ trigonal prism]", "B": "3 Ru at 2.18 Å and 3 Ir at 2.20 Å"}, "lowest_mixture_of_other_formulas": [{"formula": "Ru5Ir3B8", "space_group": "C2", "share_of_atoms": 0.8, "formation_energy_eV_per_atom": -0.34, "structure_is_from": "our own calculations"}, {"formula": "IrB", "space_group": "Cmcm", "share_of_atoms": 0.2, "formation_energy_eV_per_atom": -0.26, "structure_is_by_analogy": true}], "energy_above_that_mixture_meV_per_atom": 21}, "structure": {"cell": {"a": 2.934, "c": 5.555}, "sites": [["Ru", "1a", 0, 0, 0], ["Ir", "1b", 0, 0, 0.5], ["B", "2h", "1/3", "2/3", 0.2472]], "relaxed_in": "r²SCAN", "before_relaxation": {"source": "a calculated one from the Alexandria database", "space_group": "P-6m2", "cell": {"a": 2.951, "c": 5.594}, "sites": [["Ru", "1a", 0, 0, 0], ["Ir", "1b", 0, 0, 0.5], ["B", "2h", "1/3", "2/3", 0.2459]]}}, "notes_on_the_results": {"notes": ["The relaxed crystal is itself among the listed phases, one from Alexandria.", "No lower state came from starting with parallel or opposed spins."]}, "run_times": {"relaxation_and_ground_state": ["The learned potential PET-MAD, first guess at the structure, which DFT may not use (4 atoms): 11 s on 4 vCPUs (AMD EPYC).", "Our DFT code, r²SCAN single point, 9 runs: from 5 s (4 atoms, 1,008 k-points, light settings) to 20 s (8 atoms, 504 k-points, spin-polarised, light settings) on 4 vCPUs (AMD EPYC), summing to 93 s.", "Our DFT code, r²SCAN relaxation (4 atoms, 1,183 k-points, 6 steps): 12 s on 4 vCPUs (AMD EPYC).", "Our DFT code, r²SCAN relaxation (4 atoms, 6,348 k-points, 6 steps): 10 s on 16 vCPUs (AMD EPYC).", "Our DFT code, r²SCAN single point with band energies (4 atoms, 1,183 k-points, bands at 372 k-points): 9 s on 4 vCPUs (AMD EPYC).", "Our DFT code, r²SCAN single point with density of states (4 atoms, 4,400 k-points): 15 s on 4 vCPUs (AMD EPYC).", "Our DFT code, r²SCAN+SOC single point with density of states (4 atoms, 4,400 k-points): 11 s on 16 vCPUs (AMD EPYC).", "Together these used 15 vCPU-minutes."]}}